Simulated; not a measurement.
{"material": "PdSb2", "space_group": "Pa-3 (205)", "method": "Plane-wave PAW DFT in our DFT code, on a perfect, fully ordered crystal, which may really be disordered, or stable only at another pressure or temperature. The main method, r²SCAN, relaxed it at 0 K within its space group, and searched its primitive cell for a lower electronic or magnetic state. Its Fermi surface is in r²SCAN, PBEsol, LAK (the meta-GGA of Lebeda, Aschebrock and Kümmel), HSE06 and r²SCAN with spin–orbit coupling, all from that structure and any moments, with no further search. Spin–orbit coupling is left out unless it's named. The interpolated bands were cut into sheets at a row of energies, for a thermal mean at 295 K, and Chambers's formula was summed over the electrons' semiclassical orbits on them, without magnetic breakdown. Except in any section on phonons, the scattering isn't calculated. Every state is assumed to have either the same mean free path λ or the same relaxation time, whose size then cancels from the weak-field Hall coefficient. In PBEsol and HSE06 the sheets are the program's coarser ones, since the run with the usual ones failed. The Hall tensors for assumed scattering in PBEsol and HSE06, at 295 K, and any bands' parts of them, come instead from further runs, in which our own code summed the weak-field limit of Chambers's formula over the sheets' triangles, with no orbits. Those sheets were cut at the usual accuracy.", "definitions": "The Hall tensor R is that of E = (R B) × J, and is negative for electrons. Its mean is a third of its trace. The Hall density is 1/|eR|, from that mean, and counts the carriers only for a single round pocket. ρλ is the resistivity times an equal path, and its mean is that of the mean conductivity. The Hall mobility is the size of the mean R over the mean resistivity, so in an anisotropic metal it mixes directions. It's left out where the anisotropy is extreme, or puts it above the mobility for every choice of axes. The ballistic conductance is per area of the named plane. x lies along a, y in the plane of a and b, and z at right angles to both.", "tests": "Our tests, as shares of a Hall tensor's largest component (or of 0.5e-10 m³/C, if that is more), for assumed scattering: in the main method, finer meshes and sheets moved about 4,000 metals' tensors at 0 K by a median 0.3%, about one in 100 by over 10%, and the worst by 56%. Our own sum over the triangles stands in for the orbits where the usual sheets failed, where ρλ differs over tenfold between directions, or where the tensors at 0 and 295 K lie very far apart. In PBEsol, VASP with BoltzTraP2 repeated 131 cells of up to 8 atoms within a median 2.5% for equal paths and 5% for equal times, though a tenth were over about 20% off, and the worst 73%. The finer settings moved the mean transverse magnetoresistance at 100 T nm by a median 0.3% of itself and up to 20%, where it's over 0.001%. HSE06's k-mesh is twice as coarse as the others', and neither it nor the phonons' meshes were tested.", "lab_check": "Our Hall coefficients missed their lab check, which was fixed beforehand for equal paths. In 15 nonmagnetic compounds at room temperature, two of them silicides and none an aluminide, the main method's differed from the measured ones by a median 59%, with one sign wrong, and 5 of 14 elements' signs were wrong too. For equal times the compounds' differed by 57%, with no sign wrong. With the phonons' own scattering they differed by 39%, with no sign wrong, in the 14 that gave a value. Most of the measurements are of films or were read off figures, and three doubtful ones were left out. Other studies of three of our worst misses, which we looked for only afterwards, differ from those used by up to tenfold and lie nearer to ours, so these figures may overstate our errors up to twofold.", "series": ["The Pd–Sb system: Hall coefficients", "Crystals in Pa-3 with 8 Sb and 4 X in the primitive cell: Hall coefficients"], "doubts": ["Some of these results are doubtful; see the notes after them."], "with_the_phonons'_scattering": "Its phonons weren't calculated, so its stability is unchecked too.", "Hall_coefficient_at_295_K_for_assumed_scattering_1e-10_m3_C": {"r²SCAN": {"equal_mean_free_paths": 7.35, "equal_relaxation_times": 0.197}, "PBEsol": {"equal_mean_free_paths": 5.04, "equal_relaxation_times": 0.416}, "LAK": {"equal_mean_free_paths": 8.39, "equal_relaxation_times": 0.567}, "HSE06": {"equal_mean_free_paths": 7.86, "equal_relaxation_times": 0.703}, "r²SCAN with spin–orbit coupling": {"equal_mean_free_paths": 10.3, "equal_relaxation_times": 2.18}}, "its_mean_for_equal_paths": {"sign": "All 5 methods with a value have it positive, though they share that assumption.", "range_across_methods_1e-10_m3_C": 5.26, "as_percent_of_their_mean_size": 68.0}, "from_that_mean": {"r²SCAN": {"sign": "as of holes", "Hall_density_1e22_per_cm3": 0.849, "Hall_density_per_atom": 0.196, "Hall_mobility_for_each_nm_of_path_cm2_V_s": 2.4}, "PBEsol": {"sign": "as of holes", "Hall_density_1e22_per_cm3": 1.24, "Hall_density_per_atom": 0.286, "Hall_mobility_for_each_nm_of_path_cm2_V_s": 1.84}, "LAK": {"sign": "as of holes", "Hall_density_1e22_per_cm3": 0.744, "Hall_density_per_atom": 0.172, "Hall_mobility_for_each_nm_of_path_cm2_V_s": 2.65}, "HSE06": {"sign": "as of holes", "Hall_density_1e22_per_cm3": 0.794, "Hall_density_per_atom": 0.184, "Hall_mobility_for_each_nm_of_path_cm2_V_s": 2.5}, "r²SCAN with spin–orbit coupling": {"sign": "as of holes", "Hall_density_1e22_per_cm3": 0.603, "Hall_density_per_atom": 0.14, "Hall_mobility_for_each_nm_of_path_cm2_V_s": 3.11}}, "by_band_in_r²SCAN_for_equal_paths": {"about": "The bands near the Fermi level, upwards in energy, but for those with next to no part. Two that a screw axis sticks together on a face of the zone count as one.", "bands": [{"percent_of_the_conductivity": 60.4, "part_of_the_mean_Hall_coefficient_1e-10_m3_C": 19.6}, {"percent_of_the_conductivity": 32.4, "part_of_the_mean_Hall_coefficient_1e-10_m3_C": -8.94}, {"percent_of_the_conductivity": 7.3, "part_of_the_mean_Hall_coefficient_1e-10_m3_C": -3.36}]}, "magnetoresistance": {"about": "The rise of the resistivity in a field, in % and to no finer than 0.001, for equal paths. It depends only on the field times the path. A mean is over fields and currents along x, y and z. These values have no lab check.", "transverse_mean": {"r²SCAN": {"100 T nm": 3.7, "1000 T nm": 120.0}, "PBEsol": {"100 T nm": 3.6, "1000 T nm": 110.0}, "LAK": {"100 T nm": 3.7, "1000 T nm": 120.0}, "HSE06": {"100 T nm": 3.8, "1000 T nm": 120.0}, "r²SCAN with spin–orbit coupling": {"100 T nm": 3.6, "1000 T nm": 120.0}}, "longitudinal_mean": {"r²SCAN": {"100 T nm": 0.92, "1000 T nm": 11.0}, "PBEsol": {"100 T nm": 0.94, "1000 T nm": 12.0}, "LAK": {"100 T nm": 0.93, "1000 T nm": 10.0}, "HSE06": {"100 T nm": 0.9, "1000 T nm": 10.0}, "r²SCAN with spin–orbit coupling": {"100 T nm": 0.65, "1000 T nm": 7.7}}}, "Fermi_surface": {"r²SCAN": {"rho_lambda_1e-16_ohm_m2": 30.6, "mean_speed_1e5_m_s": 5.32, "ballistic_conductance_1e15_S_m2": {"(001)": 0.24, "(110)": 0.245, "(111)": 0.245}}, "PBEsol": {"rho_lambda_1e-16_ohm_m2": 27.4, "mean_speed_1e5_m_s": 5.39, "ballistic_conductance_1e15_S_m2": {"(001)": 0.269, "(110)": 0.274, "(111)": 0.274}}, "LAK": {"rho_lambda_1e-16_ohm_m2": 31.7, "mean_speed_1e5_m_s": 5.23, "ballistic_conductance_1e15_S_m2": {"(001)": 0.232, "(110)": 0.237, "(111)": 0.238}}, "HSE06": {"rho_lambda_1e-16_ohm_m2": 31.4, "mean_speed_1e5_m_s": 5.85, "ballistic_conductance_1e15_S_m2": {"(001)": 0.234, "(110)": 0.239, "(111)": 0.24}}, "r²SCAN with spin–orbit coupling": {"rho_lambda_1e-16_ohm_m2": 33.3, "mean_speed_1e5_m_s": 4.95, "ballistic_conductance_1e15_S_m2": {"(001)": 0.223, "(110)": 0.224, "(111)": 0.226}}}, "at_0_K": {"Hall_coefficient_1e-10_m3_C": {"r²SCAN": {"equal_mean_free_paths": 8.66, "equal_relaxation_times": 1.36}}, "largest_change_of_a_component_with_finer_meshes_and_sheets_in_r²SCAN": {"equal_mean_free_paths": {"1e-10_m3_C": 0.024, "percent_of_the_largest_component": 0.3}, "equal_relaxation_times": {"1e-10_m3_C": 0.02, "percent_of_the_largest_component": 1.5}}}, "copper_calculated_likewise": {"Hall_coefficient_at_295_K_1e-10_m3_C": {"with_the_phonons'_scattering": {"r²SCAN": -0.399, "PBEsol": -0.389, "RPBE": -0.477}, "equal_mean_free_paths": {"r²SCAN": -0.357, "PBEsol": -0.358, "LAK": -0.35, "HSE06": -0.375}, "equal_relaxation_times": {"r²SCAN": -0.452, "PBEsol": -0.453, "LAK": -0.444, "HSE06": -0.472}}, "transverse_magnetoresistance_at_100_T_nm_percent": {"r²SCAN": 0.027, "PBEsol": 0.027, "LAK": 0.027, "HSE06": 0.028}}, "structure_in_r²SCAN": {"conventional_cell": {"lengths_A": [6.5238, 6.5238, 6.5238], "angles_deg": [90.0, 90.0, 90.0]}, "primitive_vectors_A": [[6.5238, 0.0, 0.0], [0.0, 6.5238, 0.0], [0.0, 0.0, 6.5238]], "fractional_sites": [["Pd", 0.0, 0.0, 0.0], ["Pd", 0.5, 0.0, 0.5], ["Pd", 0.0, 0.5, 0.5], ["Pd", 0.5, 0.5, 0.0], ["Sb", 0.3741, 0.3741, 0.3741], ["Sb", 0.1259, 0.6259, 0.8741], ["Sb", 0.6259, 0.8741, 0.1259], ["Sb", 0.8741, 0.1259, 0.6259], ["Sb", 0.6259, 0.6259, 0.6259], ["Sb", 0.8741, 0.3741, 0.1259], ["Sb", 0.3741, 0.1259, 0.8741], ["Sb", 0.1259, 0.8741, 0.3741]]}, "notes_on_the_results": {"doubts": ["In r²SCAN its bands' parts of the mean Hall coefficient for equal paths nearly cancel, so unequal scattering could change even its sign."]}, "run_times": ["r²SCAN relaxation of the crystal, with a search for lower electronic states, in our DFT code (12 atoms): 52 s on 32 vCPUs (AMD EPYC).", "r²SCAN Fermi sheets at 295 K, with their orbits in a magnetic field, in our DFT code (12 atoms): 314 s on 16 vCPUs (AMD EPYC).", "r²SCAN Fermi sheets at 0 K, with their orbits in a magnetic field, in our DFT code, 2 runs (12 atoms): 25 to 55 s each on 16 vCPUs (AMD EPYC).", "PBEsol Fermi sheets at 295 K, with their orbits in a magnetic field, in our DFT code, in which at least one calculation stopped for want of memory: 206 s on 16 vCPUs (Intel Xeon).", "PBEsol Fermi sheets at 295 K, with their orbits in a magnetic field, in our DFT code (12 atoms): 74 s on 16 vCPUs (Intel Xeon).", "LAK Fermi sheets at 295 K, with their orbits in a magnetic field, in our DFT code (12 atoms): 322 s on 16 vCPUs (AMD EPYC).", "HSE06 Fermi sheets at 295 K, with their orbits in a magnetic field, in our DFT code, in which at least one calculation stopped for want of memory: 150 s on 16 vCPUs (Intel Xeon).", "HSE06 Fermi sheets at 295 K, with their orbits in a magnetic field, in our DFT code (12 atoms): 35 s on 16 vCPUs (AMD EPYC).", "r²SCAN with spin–orbit coupling Fermi sheets at 295 K, with their orbits in a magnetic field, in our DFT code (12 atoms): 355 s on 16 vCPUs (Intel Xeon).", "PBEsol Fermi sheets at 295 K, for the sum over their triangles, in our DFT code, 2 runs (12 atoms): 30 to 166 s each on 16 vCPUs (AMD EPYC).", "HSE06 Fermi sheets at 295 K, for the sum over their triangles, in our DFT code, 2 runs (12 atoms): 91 to 207 s each on 16 vCPUs (AMD EPYC, Intel Xeon)."]}